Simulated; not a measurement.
{"formula": "TlNiAsO4", "space_group": "R-3", "property": "relaxed structure and formation energy", "method": {"name": "r²SCAN+U (U = 2.4 eV on Ni)", "program": "our DFT code", "known_error": "On oxides and halides with a U in our tests, it missed measured formation enthalpies by 0.03 eV per atom and volumes by 1% on average. Its competing phases and elements may have used any of our builds. Put on one zero, their energies agreed within 0.13 meV per atom in nine of ten, but about one magnetic run in fifty ended in another state."}, "notes": ["A learned potential took the relaxation's first steps, and DFT finished it. No distortion of lower symmetry was looked for, except any that an order of spins or orbitals brings, so the crystal may be unstable against one.", "The values with spin–orbit coupling rest on a further run, with no atom moved and the spins started along c. All the others leave it out. In our tests on six compounds, our DFT code and VASP differed by 0.01 eV per atom on average in the coupling's effect on the formation energy.", "The hull is built from a list of measured and predicted phases of these elements, in the same method. Most of those were relaxed by a learned potential and then loosely by DFT, which in a few left the potential's cell as it was.", "The energies of the metals with a U, and of O₂, F₂ and Cl₂, each have a shift that is fitted to measured formation enthalpies.", "A label such as O1 counts that element's sites, in the structure's order.", "The formation energy is relative to hcp Tl, Ni's fitted energy, black As (not its usual form) and O₂'s fitted energy.", "Our list of phases has no other structure of this formula, so none was compared.", "Its gap is called direct or indirect in the zone of the magnetic cell, which is twice as large as the crystal's primitive cell and folds its bands.", "In our tests on oxides of divalent Mn or Ni, the gap in r²SCAN with a U was mostly too narrow, by up to 1.8 eV.", "With spin–orbit coupling a gap in r²SCAN+U is usually too narrow, so it needn't be nearer the real one than the gap without.", "r²SCAN+U can choose the wrong magnetic order, or give one to a crystal that really has none."], "caution": "Some of these results are doubtful; see the notes after them.", "values": {"formation_energy_eV_per_atom": -1.371, "energy_above_hull_meV_per_atom": 0, "band_gap_eV": 3.68, "gap_is_direct": true, "least_direct_gap_eV": 3.68, "density_g_per_cm3": 6.15, "volume_Å3_per_atom": 15.5, "magnetic_order": "antiferromagnetic", "kind_of_order_is_decided_in_this_method": true, "net_moment_μB_per_formula_unit": 0.0, "formation_energy_with_spin_orbit_eV_per_atom": -1.344, "band_gap_with_spin_orbit_eV": 3.56, "dimensions_of_bonding": 3, "is_polar": false, "nearest_neighbours_Å": {"As–O": 1.67, "Ni–O": 2.06, "Tl–O": 2.89}, "neighbours": {"Tl": "7 O (3 at 2.89, 1 at 2.98 and 3 at 2.99 Å)", "Ni": "6 O (3 at 2.06 and 3 at 2.07 Å) [NiO₆ octahedron]", "As": "4 O (1 at 1.67 and 3 at 1.71 Å) [AsO₄ tetrahedron]", "O1": "1 As at 1.67 Å and 4 Tl (3 at 2.89 and 1 at 2.98 Å)", "O2": "1 As at 1.71 Å, 2 Ni at 2.06 and 2.07 Å and 1 Tl at 2.99 Å"}, "shortest_distances_of_other_pairs_Å": {"Ni–Ni": 2.88, "Tl–Ni": 3.72, "Tl–Tl": 3.95}, "lowest_mixture_of_other_formulas": [{"formula": "Ni3(AsO4)2", "space_group": "Cmce", "share_of_atoms": 0.619, "formation_energy_eV_per_atom": -1.414, "structure_is_from": "the Materials Project"}, {"formula": "Tl3AsO4", "space_group": "P6_3", "share_of_atoms": 0.381, "formation_energy_eV_per_atom": -1.261, "structure_is_from": "the Materials Project"}], "energy_above_that_mixture_meV_per_atom": -15}, "structure": {"cell": {"a": 4.988, "c": 30.207}, "sites": [["Tl", "6c", 0, 0, 0.2115], ["Ni", "6c", 0, 0, 0.3346], ["As", "6c", 0, 0, 0.0574], ["O", "6c", 0, 0, 0.1128], ["O", "18f", 0.0048, 0.344, 0.6271]], "relaxed_in": "r²SCAN+U (U = 2.4 eV on Ni)", "before_relaxation": {"source": "a calculated one from the Open Quantum Materials Database", "space_group": "R-3", "cell": {"a": 4.977, "c": 29.21}, "sites": [["Tl", "6c", 0, 0, 0.2093], ["Ni", "6c", 0, 0, 0.3344], ["As", "6c", 0, 0, 0.0589], ["O", "6c", 0, 0, 0.1171], ["O", "18f", 0.0001, 0.3371, 0.6261]]}}, "notes_on_the_results": {"notes": ["Through its 7 O, Tl shares a face with 1 Ni, edges with 3 Tl and 3 As, and corners with 6 Tl, 3 Ni and 1 As. Through its 6 O, Ni shares a face with 1 Tl, edges with 3 Ni, and corners with 3 Tl and 6 As. Through its 4 O, As shares edges with 3 Tl, and corners with 1 Tl and 6 Ni.", "The relaxed crystal is itself among the listed phases, one from OQMD.", "Occupations of the d shells' natural orbitals, out of 1 for each spin, with U = 2.4 eV on Ni: Ni, majority 1.00 × 3, 0.99 × 2 and minority 1.00 × 3, 0.13 × 2.", "Its band edges weren't searched for again with spin–orbit coupling, so its gap with that may be too wide."]}, "run_times": {"relaxation_and_ground_state": ["The learned potential PET-OMat, first guess at the structure, which DFT may not use (14 atoms): 8 s on 4 vCPUs (Intel Xeon).", "Our DFT code, r²SCAN+U single point, 9 runs: from 5 s (14 atoms, 49 k-points, light settings) to 20 s (14 atoms, 128 k-points, spin-polarised, light settings) on 4 vCPUs, summing to 94 s.", "Our DFT code, r²SCAN+U single point, 4 runs (28 atoms, spin-polarised, light settings): from 13 s (32 k-points) to 28 s (64 k-points) on 16 vCPUs (Intel Xeon), summing to 74 s.", "Our DFT code, r²SCAN+U relaxation, 3 runs (14 atoms, spin-polarised): from 10 s (49 k-points, 6 steps) to 29 s (256 k-points, 2 steps) on 4 vCPUs, summing to 65 s.", "Our DFT code, r²SCAN+U relaxation (28 atoms, 128 k-points, spin-polarised, 3 steps): 61 s on 16 vCPUs (Intel Xeon).", "Our DFT code, r²SCAN+U single point with band energies, 4 runs (28 atoms, spin-polarised): from 8 s (16 k-points, bands at 11 k-points) to 2.1 min (128 k-points, bands at 96 k-points) on 16 vCPUs, summing to 5.9 min.", "Our DFT code, r²SCAN+U+SOC single point with band energies (28 atoms, 16 k-points, bands at 11 k-points): 52 s on 16 vCPUs (Intel Xeon).", "Together these used 2.6 vCPU-hours."]}}